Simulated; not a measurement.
{"series": "Wet etching by HF, with 3 further water molecules: Si(OH)₂R–OSiH₃", "what_changes": "the group R on the centre", "about": "These values are gathered from the members' own records, and the series may have further members that aren't given here. A pair of members is compared in the methods that have both. The methods disagree on it if two put it in opposite orders, each by more than any stated margin, and it's otherwise too close to tell if one is within that margin. Signs are counted likewise. A percentage is null where the mean size is within the margin. Agreement between methods doesn't show that they're right.", "quantities": [{"quantity": "the free-energy barrier at 25 °C, in kJ/mol, as the largest rise from the separate reactants, their complex or an intermediate", "methods_and_checks": ["Each cluster is a free molecule, whose name gives the bond that breaks after a dash, or as atoms 1 and 2 of its SMILES, and one step's rate isn't a film's etch rate. The functionals' values are def2-TZVPD single points by PySCF 2.15.1, in SMD water unless another continuum is named, on B3LYP-D4's structures, which a learned potential proposed, and with B3LYP-D4's vibrations. Any CCSD(T) is Psi4 1.11's DLPNO, with MP2's correction to the basis limit and ωB97M-V's solvation. The separate reactants are the cluster alone, and the etchant with its waters, each at 1 mol/L but for water, which is pure. Every method's barrier is along the path whose top is the lowest found by ωB97M-V, though it may start from a minimum beside that path, and every method's highest free energy is on that same path, which needn't be the lowest by the other methods. These calculations missed their check against measurements. ωB97M-V's barriers are 13 kJ/mol (17%) off on average for molecules in water, and order 49 of 53 clearly different pairs rightly, but its differences are about as far off as the measured ones are large. Against films' etch rates it's 27 kJ/mol (30%) off for Si, Ge and their compounds, and 44 (54%) too low for metals' oxides. It orders only 24 of 35 clear pairs of films rightly, and wrongly makes nitride faster than silica in dilute HF, and Ge slower than Si in H₂O₂."], "members": [{"member": "Si(CH₃)(OH)₂–OSiH₃", "note": "Associative.", "ωB97M-V": 71.5, "PBE0-D3(BJ)": 73.4, "r²SCAN-D4": 64.2, "LC-ωPBE-D3(BJ)": 76.1, "CCSD(T)": 80.8, "ωB97M-V in C-PCM": 76.5}, {"member": "Si(C₂H₅)(OH)₂–OSiH₃", "note": "Associative.", "ωB97M-V": 70.1, "PBE0-D3(BJ)": 69.1, "r²SCAN-D4": 61.7, "LC-ωPBE-D3(BJ)": 72.7, "ωB97M-V in C-PCM": 75.8}, {"member": "Si(C₃H₇)(OH)₂–OSiH₃", "note": "Associative.", "ωB97M-V": 64.6, "PBE0-D3(BJ)": 67.2, "r²SCAN-D4": 59.5, "LC-ωPBE-D3(BJ)": 68.7, "ωB97M-V in C-PCM": 74.1}, {"member": "Si(CH(CH₃)₂)(OH)₂–OSiH₃", "note": "Associative.", "ωB97M-V": 65.5, "PBE0-D3(BJ)": 69.4, "r²SCAN-D4": 60.7, "LC-ωPBE-D3(BJ)": 70.5, "ωB97M-V in C-PCM": 73.5}, {"member": "Si(C(CH₃)₃)(OH)₂–OSiH₃", "note": "Associative.", "ωB97M-V": 76.0, "PBE0-D3(BJ)": 81.1, "r²SCAN-D4": 71.2, "LC-ωPBE-D3(BJ)": 82.4, "ωB97M-V in C-PCM": 85.7}, {"member": "Si(CH=CH₂)(OH)₂–OSiH₃", "note": "Associative.", "ωB97M-V": 53.4, "PBE0-D3(BJ)": 53.3, "r²SCAN-D4": 43.2, "LC-ωPBE-D3(BJ)": 54.4, "ωB97M-V in C-PCM": 67.5}, {"member": "Si(C₆H₅)(OH)₂–OSiH₃", "note": "Associative.", "ωB97M-V": 52.4, "PBE0-D3(BJ)": 54.5, "r²SCAN-D4": 47.3, "LC-ωPBE-D3(BJ)": 53.9, "ωB97M-V in C-PCM": 62.2}, {"member": "Si(CF₃)(OH)₂–OSiH₃", "note": "Associative.", "ωB97M-V": 29.2, "PBE0-D3(BJ)": 32.5, "r²SCAN-D4": 24.5, "LC-ωPBE-D3(BJ)": 33.3, "ωB97M-V in C-PCM": 38.5}, {"member": "Si(CH₂CH₂CF₃)(OH)₂–OSiH₃", "note": "Associative.", "ωB97M-V": 62.0, "PBE0-D3(BJ)": 65.7, "r²SCAN-D4": 56.7, "LC-ωPBE-D3(BJ)": 66.8, "ωB97M-V in C-PCM": 71.2}, {"member": "Si(CH₂Cl)(OH)₂–OSiH₃", "note": "Associative.", "ωB97M-V": 54.6, "PBE0-D3(BJ)": 55.7, "r²SCAN-D4": 46.4, "LC-ωPBE-D3(BJ)": 56.3, "CCSD(T)": 65.7, "ωB97M-V in C-PCM": 66.6}, {"member": "Si(CH₂OH)(OH)₂–OSiH₃", "note": "Associative.", "ωB97M-V": 51.3, "PBE0-D3(BJ)": 49.6, "r²SCAN-D4": 39.0, "LC-ωPBE-D3(BJ)": 54.2, "ωB97M-V in C-PCM": 63.5}, {"member": "Si(CH₂NH₂)(OH)₂–OSiH₃", "note": "Associative.", "ωB97M-V": 47.4, "PBE0-D3(BJ)": 52.8, "r²SCAN-D4": 48.2, "LC-ωPBE-D3(BJ)": 54.1, "ωB97M-V in C-PCM": 47.4}, {"member": "Si((CH₂)₃NH₂)(OH)₂–OSiH₃", "note": "Associative.", "ωB97M-V": 53.7, "PBE0-D3(BJ)": 58.0, "r²SCAN-D4": 54.5, "LC-ωPBE-D3(BJ)": 58.0, "ωB97M-V in C-PCM": 52.8}, {"member": "Si(CH₂SiH₃)(OH)₂–OSiH₃", "note": "Associative.", "ωB97M-V": 61.4, "PBE0-D3(BJ)": 62.0, "r²SCAN-D4": 52.2, "LC-ωPBE-D3(BJ)": 65.1, "ωB97M-V in C-PCM": 73.7}], "agreement": {"margin": 4.0, "all methods": {"on_each_member's_sign": {"agree": 14, "disagree": 0}, "on_each_pair's_order": {"agree": 58, "disagree": 7, "too_close_to_tell": 26}}, "PBE0-D3(BJ) against ωB97M-V": {"on_each_member's_sign": {"agree": 14, "disagree": 0}, "on_each_pair's_order": {"agree": 66, "disagree": 0, "too_close_to_tell": 25}, "mean_difference": 2.23, "mean_absolute_difference_as_percent_of_the_mean_size": 4.5, "mean_absolute_difference_in_changes_between_members_as_percent_of_their_mean_size": 19.6}, "r²SCAN-D4 against ωB97M-V": {"on_each_member's_sign": {"agree": 14, "disagree": 0}, "on_each_pair's_order": {"agree": 65, "disagree": 1, "too_close_to_tell": 25}, "mean_difference": -5.99, "mean_absolute_difference_as_percent_of_the_mean_size": 10.7, "mean_absolute_difference_in_changes_between_members_as_percent_of_their_mean_size": 31.2}, "LC-ωPBE-D3(BJ) against ωB97M-V": {"on_each_member's_sign": {"agree": 14, "disagree": 0}, "on_each_pair's_order": {"agree": 68, "disagree": 0, "too_close_to_tell": 23}, "mean_difference": 3.81, "mean_absolute_difference_as_percent_of_the_mean_size": 6.6, "mean_absolute_difference_in_changes_between_members_as_percent_of_their_mean_size": 15.0}, "ωB97M-V in C-PCM against ωB97M-V": {"on_each_member's_sign": {"agree": 14, "disagree": 0}, "on_each_pair's_order": {"agree": 66, "disagree": 0, "too_close_to_tell": 25}, "mean_difference": 8.28, "mean_absolute_difference_as_percent_of_the_mean_size": 14.5, "mean_absolute_difference_in_changes_between_members_as_percent_of_their_mean_size": 36.8}, "CCSD(T) against ωB97M-V": {"on_each_member's_sign": {"agree": 2, "disagree": 0}, "on_each_pair's_order": {"agree": 1, "disagree": 0}, "mean_difference": 10.2, "mean_absolute_difference_as_percent_of_the_mean_size": 16.2, "mean_absolute_difference_in_changes_between_members_as_percent_of_their_mean_size": 10.7}}}, {"quantity": "the path's highest free energy above the separate reactants at 25 °C, in kJ/mol", "methods_and_checks": ["Each cluster is a free molecule, whose name gives the bond that breaks after a dash, or as atoms 1 and 2 of its SMILES, and one step's rate isn't a film's etch rate. The functionals' values are def2-TZVPD single points by PySCF 2.15.1, in SMD water unless another continuum is named, on B3LYP-D4's structures, which a learned potential proposed, and with B3LYP-D4's vibrations. Any CCSD(T) is Psi4 1.11's DLPNO, with MP2's correction to the basis limit and ωB97M-V's solvation. The separate reactants are the cluster alone, and the etchant with its waters, each at 1 mol/L but for water, which is pure. Every method's barrier is along the path whose top is the lowest found by ωB97M-V, though it may start from a minimum beside that path, and every method's highest free energy is on that same path, which needn't be the lowest by the other methods. These calculations missed their check against measurements. ωB97M-V's barriers are 13 kJ/mol (17%) off on average for molecules in water, and order 49 of 53 clearly different pairs rightly, but its differences are about as far off as the measured ones are large. Against films' etch rates it's 27 kJ/mol (30%) off for Si, Ge and their compounds, and 44 (54%) too low for metals' oxides. It orders only 24 of 35 clear pairs of films rightly, and wrongly makes nitride faster than silica in dilute HF, and Ge slower than Si in H₂O₂."], "members": [{"member": "Si(CH₃)(OH)₂–OSiH₃", "ωB97M-V": 71.5, "PBE0-D3(BJ)": 73.4, "r²SCAN-D4": 64.2, "LC-ωPBE-D3(BJ)": 76.1, "CCSD(T)": 80.8, "ωB97M-V in C-PCM": 76.5}, {"member": "Si(C₂H₅)(OH)₂–OSiH₃", "ωB97M-V": 70.1, "PBE0-D3(BJ)": 69.1, "r²SCAN-D4": 61.7, "LC-ωPBE-D3(BJ)": 72.7, "ωB97M-V in C-PCM": 75.8}, {"member": "Si(C₃H₇)(OH)₂–OSiH₃", "ωB97M-V": 64.6, "PBE0-D3(BJ)": 67.2, "r²SCAN-D4": 59.5, "LC-ωPBE-D3(BJ)": 68.7, "ωB97M-V in C-PCM": 74.1}, {"member": "Si(CH(CH₃)₂)(OH)₂–OSiH₃", "ωB97M-V": 65.5, "PBE0-D3(BJ)": 69.4, "r²SCAN-D4": 60.7, "LC-ωPBE-D3(BJ)": 70.5, "ωB97M-V in C-PCM": 73.5}, {"member": "Si(C(CH₃)₃)(OH)₂–OSiH₃", "ωB97M-V": 76.0, "PBE0-D3(BJ)": 81.1, "r²SCAN-D4": 71.2, "LC-ωPBE-D3(BJ)": 82.4, "ωB97M-V in C-PCM": 85.7}, {"member": "Si(CH=CH₂)(OH)₂–OSiH₃", "ωB97M-V": 53.4, "PBE0-D3(BJ)": 53.3, "r²SCAN-D4": 43.2, "LC-ωPBE-D3(BJ)": 54.4, "ωB97M-V in C-PCM": 67.5}, {"member": "Si(C₆H₅)(OH)₂–OSiH₃", "ωB97M-V": 52.4, "PBE0-D3(BJ)": 54.5, "r²SCAN-D4": 47.3, "LC-ωPBE-D3(BJ)": 53.9, "ωB97M-V in C-PCM": 62.2}, {"member": "Si(CF₃)(OH)₂–OSiH₃", "ωB97M-V": 29.2, "PBE0-D3(BJ)": 32.5, "r²SCAN-D4": 24.5, "LC-ωPBE-D3(BJ)": 33.3, "ωB97M-V in C-PCM": 38.5}, {"member": "Si(CH₂CH₂CF₃)(OH)₂–OSiH₃", "ωB97M-V": 62.0, "PBE0-D3(BJ)": 65.7, "r²SCAN-D4": 56.7, "LC-ωPBE-D3(BJ)": 66.8, "ωB97M-V in C-PCM": 71.2}, {"member": "Si(CH₂Cl)(OH)₂–OSiH₃", "ωB97M-V": 54.6, "PBE0-D3(BJ)": 55.7, "r²SCAN-D4": 46.4, "LC-ωPBE-D3(BJ)": 56.3, "CCSD(T)": 65.7, "ωB97M-V in C-PCM": 66.6}, {"member": "Si(CH₂OH)(OH)₂–OSiH₃", "ωB97M-V": 51.3, "PBE0-D3(BJ)": 49.6, "r²SCAN-D4": 39.0, "LC-ωPBE-D3(BJ)": 54.2, "ωB97M-V in C-PCM": 63.5}, {"member": "Si(CH₂NH₂)(OH)₂–OSiH₃", "ωB97M-V": 14.8, "PBE0-D3(BJ)": 12.1, "r²SCAN-D4": 4.4, "LC-ωPBE-D3(BJ)": 18.2, "ωB97M-V in C-PCM": 16.9}, {"member": "Si((CH₂)₃NH₂)(OH)₂–OSiH₃", "ωB97M-V": 27.8, "PBE0-D3(BJ)": 33.0, "r²SCAN-D4": 26.7, "LC-ωPBE-D3(BJ)": 32.3, "ωB97M-V in C-PCM": 30.3}, {"member": "Si(CH₂SiH₃)(OH)₂–OSiH₃", "ωB97M-V": 61.4, "PBE0-D3(BJ)": 62.0, "r²SCAN-D4": 52.2, "LC-ωPBE-D3(BJ)": 65.1, "ωB97M-V in C-PCM": 73.7}], "agreement": {"margin": 4.0, "all methods": {"on_each_member's_sign": {"agree": 14, "disagree": 0}, "on_each_pair's_order": {"agree": 69, "disagree": 1, "too_close_to_tell": 21}}, "PBE0-D3(BJ) against ωB97M-V": {"on_each_member's_sign": {"agree": 14, "disagree": 0}, "on_each_pair's_order": {"agree": 74, "disagree": 0, "too_close_to_tell": 17}, "mean_difference": 1.71, "mean_absolute_difference_as_percent_of_the_mean_size": 4.6, "mean_absolute_difference_in_changes_between_members_as_percent_of_their_mean_size": 14.5}, "r²SCAN-D4 against ωB97M-V": {"on_each_member's_sign": {"agree": 14, "disagree": 0}, "on_each_pair's_order": {"agree": 75, "disagree": 0, "too_close_to_tell": 16}, "mean_difference": -6.92, "mean_absolute_difference_as_percent_of_the_mean_size": 12.8, "mean_absolute_difference_in_changes_between_members_as_percent_of_their_mean_size": 17.2}, "LC-ωPBE-D3(BJ) against ωB97M-V": {"on_each_member's_sign": {"agree": 14, "disagree": 0}, "on_each_pair's_order": {"agree": 76, "disagree": 0, "too_close_to_tell": 15}, "mean_difference": 3.59, "mean_absolute_difference_as_percent_of_the_mean_size": 6.7, "mean_absolute_difference_in_changes_between_members_as_percent_of_their_mean_size": 8.8}, "ωB97M-V in C-PCM against ωB97M-V": {"on_each_member's_sign": {"agree": 14, "disagree": 0}, "on_each_pair's_order": {"agree": 70, "disagree": 0, "too_close_to_tell": 21}, "mean_difference": 8.67, "mean_absolute_difference_as_percent_of_the_mean_size": 16.1, "mean_absolute_difference_in_changes_between_members_as_percent_of_their_mean_size": 20.9}, "CCSD(T) against ωB97M-V": {"on_each_member's_sign": {"agree": 2, "disagree": 0}, "on_each_pair's_order": {"agree": 1, "disagree": 0}, "mean_difference": 10.2, "mean_absolute_difference_as_percent_of_the_mean_size": 16.2, "mean_absolute_difference_in_changes_between_members_as_percent_of_their_mean_size": 10.7}}}, {"quantity": "the free energy of the whole reaction with the neutral reagent, between separate molecules with no explicit water at 25 °C, in kJ/mol", "methods_and_checks": ["Each cluster is a free molecule, whose name gives the bond that breaks after a dash, or as atoms 1 and 2 of its SMILES, and one step's rate isn't a film's etch rate. The functionals' values are def2-TZVPD single points by PySCF 2.15.1, in SMD water unless another continuum is named, on B3LYP-D4's structures, which a learned potential proposed, and with B3LYP-D4's vibrations. Any CCSD(T) is Psi4 1.11's DLPNO, with MP2's correction to the basis limit and ωB97M-V's solvation. The separate reactants are the cluster alone, and the etchant with its waters, each at 1 mol/L but for water, which is pure.", "Against eight measured equilibria, ωB97M-V's net reactions are 28 kJ/mol (109%) too favourable for the four in which HF replaces a borate's OH, and 6 (47%) off on average for the rest.", "Against the NBS tables (Wagman et al., J. Phys. Chem. Ref. Data 11, Suppl. 2, 1982), ωB97M-V in SMD hydrates a lone HF 14 kJ/mol (43%) too weakly, and a water 4 kJ/mol (16%) too strongly, which by itself makes the side with HF too high."], "members": [{"member": "Si(CH₃)(OH)₂–OSiH₃", "ωB97M-V": -34.7, "PBE0-D3(BJ)": -32.7, "r²SCAN-D4": -36.9, "LC-ωPBE-D3(BJ)": -32.0, "CCSD(T)": -32.4, "ωB97M-V in C-PCM": -31.3}, {"member": "Si(C₂H₅)(OH)₂–OSiH₃", "ωB97M-V": -31.9, "PBE0-D3(BJ)": -30.0, "r²SCAN-D4": -34.6, "LC-ωPBE-D3(BJ)": -28.8, "CCSD(T)": -29.9, "ωB97M-V in C-PCM": -28.5}, {"member": "Si(C₃H₇)(OH)₂–OSiH₃", "ωB97M-V": -32.7, "PBE0-D3(BJ)": -30.7, "r²SCAN-D4": -35.3, "LC-ωPBE-D3(BJ)": -29.3, "CCSD(T)": -30.7, "ωB97M-V in C-PCM": -29.7}, {"member": "Si(CH(CH₃)₂)(OH)₂–OSiH₃", "ωB97M-V": -31.7, "PBE0-D3(BJ)": -29.5, "r²SCAN-D4": -34.6, "LC-ωPBE-D3(BJ)": -27.9, "CCSD(T)": -30.0, "ωB97M-V in C-PCM": -28.6}, {"member": "Si(C(CH₃)₃)(OH)₂–OSiH₃", "ωB97M-V": -33.7, "PBE0-D3(BJ)": -32.2, "r²SCAN-D4": -37.5, "LC-ωPBE-D3(BJ)": -30.1, "CCSD(T)": -32.5, "ωB97M-V in C-PCM": -29.9}, {"member": "Si(CH=CH₂)(OH)₂–OSiH₃", "ωB97M-V": -32.1, "PBE0-D3(BJ)": -29.7, "r²SCAN-D4": -34.4, "LC-ωPBE-D3(BJ)": -28.5, "CCSD(T)": -30.1, "ωB97M-V in C-PCM": -28.8}, {"member": "Si(C₆H₅)(OH)₂–OSiH₃", "ωB97M-V": -29.3, "PBE0-D3(BJ)": -26.8, "r²SCAN-D4": -31.9, "LC-ωPBE-D3(BJ)": -25.0, "CCSD(T)": -27.3, "ωB97M-V in C-PCM": -26.1}, {"member": "Si(CF₃)(OH)₂–OSiH₃", "ωB97M-V": -20.2, "PBE0-D3(BJ)": -18.9, "r²SCAN-D4": -23.5, "LC-ωPBE-D3(BJ)": -17.0, "CCSD(T)": -18.1, "ωB97M-V in C-PCM": -17.0}, {"member": "Si(CH₂CH₂CF₃)(OH)₂–OSiH₃", "ωB97M-V": -30.4, "PBE0-D3(BJ)": -28.3, "r²SCAN-D4": -33.3, "LC-ωPBE-D3(BJ)": -27.0, "CCSD(T)": -28.4, "ωB97M-V in C-PCM": -27.0}, {"member": "Si(CH₂Cl)(OH)₂–OSiH₃", "ωB97M-V": -27.4, "PBE0-D3(BJ)": -25.1, "r²SCAN-D4": -29.7, "LC-ωPBE-D3(BJ)": -24.0, "CCSD(T)": -24.9, "ωB97M-V in C-PCM": -24.3}, {"member": "Si(CH₂OH)(OH)₂–OSiH₃", "ωB97M-V": -31.3, "PBE0-D3(BJ)": -29.9, "r²SCAN-D4": -34.0, "LC-ωPBE-D3(BJ)": -28.5, "CCSD(T)": -29.3, "ωB97M-V in C-PCM": -28.1}, {"member": "Si(CH₂NH₂)(OH)₂–OSiH₃", "ωB97M-V": -30.9, "PBE0-D3(BJ)": -29.4, "r²SCAN-D4": -33.8, "LC-ωPBE-D3(BJ)": -28.0, "CCSD(T)": -29.2, "ωB97M-V in C-PCM": -27.1}, {"member": "Si((CH₂)₃NH₂)(OH)₂–OSiH₃", "ωB97M-V": -34.3, "PBE0-D3(BJ)": -32.6, "r²SCAN-D4": -37.7, "LC-ωPBE-D3(BJ)": -31.2, "CCSD(T)": -32.1, "ωB97M-V in C-PCM": -32.0}, {"member": "Si(CH₂SiH₃)(OH)₂–OSiH₃", "ωB97M-V": -32.7, "PBE0-D3(BJ)": -29.9, "r²SCAN-D4": -35.2, "LC-ωPBE-D3(BJ)": -28.5, "CCSD(T)": -30.5, "ωB97M-V in C-PCM": -30.2}], "agreement": {"margin": 4.0, "all methods": {"on_each_member's_sign": {"agree": 14, "disagree": 0}, "on_each_pair's_order": {"agree": 22, "disagree": 0, "too_close_to_tell": 69}}, "PBE0-D3(BJ) against ωB97M-V": {"on_each_member's_sign": {"agree": 14, "disagree": 0}, "on_each_pair's_order": {"agree": 25, "disagree": 0, "too_close_to_tell": 66}, "mean_difference": 1.97, "mean_absolute_difference_as_percent_of_the_mean_size": 6.4, "mean_absolute_difference_in_changes_between_members_as_percent_of_their_mean_size": null}, "r²SCAN-D4 against ωB97M-V": {"on_each_member's_sign": {"agree": 14, "disagree": 0}, "on_each_pair's_order": {"agree": 24, "disagree": 0, "too_close_to_tell": 67}, "mean_difference": -2.79, "mean_absolute_difference_as_percent_of_the_mean_size": 9.0, "mean_absolute_difference_in_changes_between_members_as_percent_of_their_mean_size": null}, "LC-ωPBE-D3(BJ) against ωB97M-V": {"on_each_member's_sign": {"agree": 14, "disagree": 0}, "on_each_pair's_order": {"agree": 24, "disagree": 0, "too_close_to_tell": 67}, "mean_difference": 3.39, "mean_absolute_difference_as_percent_of_the_mean_size": 11.0, "mean_absolute_difference_in_changes_between_members_as_percent_of_their_mean_size": null}, "CCSD(T) against ωB97M-V": {"on_each_member's_sign": {"agree": 14, "disagree": 0}, "on_each_pair's_order": {"agree": 24, "disagree": 0, "too_close_to_tell": 67}, "mean_difference": 1.99, "mean_absolute_difference_as_percent_of_the_mean_size": 6.4, "mean_absolute_difference_in_changes_between_members_as_percent_of_their_mean_size": null}, "ωB97M-V in C-PCM against ωB97M-V": {"on_each_member's_sign": {"agree": 14, "disagree": 0}, "on_each_pair's_order": {"agree": 24, "disagree": 0, "too_close_to_tell": 67}, "mean_difference": 3.19, "mean_absolute_difference_as_percent_of_the_mean_size": 10.3, "mean_absolute_difference_in_changes_between_members_as_percent_of_their_mean_size": null}}}]}